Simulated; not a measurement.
{"formula": "TiSi2", "space_group": "Fddd", "property": "electron–phonon coupling and superconductivity", "method": {"name": "Harmonic phonons and their coupling to the electrons by linear response in r²SCAN, without spin–orbit coupling, and then the isotropic Eliashberg equations, with an assumed μ* of 0.13, the conventional value (arXiv:cond-mat/9604124), which we take at the phonons' root mean square energy", "program": "dft", "known_error": "In our tests on 39 superconductors it gave 0.3 to 5.5 times the measured transition temperature, and typically 1.3 times, on 20 its λ was typically 1.5 times the value inferred from experiment, and a few metals that hardly superconduct, or don't, got transitions of up to 12 K."}, "notes": ["The mesh of phonons stands for a supercell 14 Å wide. The electrons' smearing of 0.4 eV, with which the phonons were calculated, can hide a weak charge-density wave.", "A transition temperature of zero means that none was found down to 0.1 K.", "The remaining notes are on the crystal's structure and ground state.", "A real form can lie above another if it is made at high pressure or temperature. DFT can also misrank two forms, as r²SCAN puts rutile above anatase, and hcp Co above bcc."], "caution": "Some of these results are doubtful; see the notes after them.", "structure": {"origin_choice": 2, "cell": {"a": 4.779, "b": 8.24, "c": 8.514}, "sites": [["Ti", "8a", 0.125, 0.125, 0.125], ["Si", "16f", 0.125, 0.4624, 0.125]], "relaxed_in": "r²SCAN", "starting_structure": "a measured one from the Crystallography Open Database"}, "values": {"electron_phonon_coupling_lambda": 0.3, "lambda_by_the_element_that_moves": {"Ti": 0.1, "Si": 0.2}, "three_lowest_branches_share_of_lambda_percent": 22, "most_strongly_coupled_share_of_the_zone_that_gives_half_of_lambda_percent": 38, "superconducting_temperature_K": 0.0, "superconducting_temperature_at_other_mu_star_K": {"0.10": 0.16, "0.16": 0}, "superconducting_temperature_anisotropic_K": 0.0, "sommerfeld_coefficient_with_phonon_enhancement_mJ_per_K2_per_mol_of_formula_units": 3.3, "states_of_both_spins_at_fermi_level_per_eV_per_atom": 0.36, "plasma_energy_eV": 5.3, "root_mean_square_fermi_speed_1e6_m_per_s": 0.65, "coupling_weighted_logarithmic_mean_phonon_energy_meV": 31, "coupling_weighted_root_mean_square_phonon_energy_meV": 34, "lambda_times_mean_square_phonon_energy_meV2": 350, "phonon_energy_below_which_half_of_lambda_lies_meV": 32, "highest_phonon_energy_meV": 55}, "measured": ["The measured resistivity is 12 μΩ cm, at an unstated temperature, by four-point probe, on a film (Cleary et al., Journal of the Optical Society of America B, 2010).", "The measured Sommerfeld coefficient is 3.35 mJ/K² per mole of formula units, from 1.6 to 22 K, from the heat capacity, on a single crystal (Affronte et al., Physical Review B, 1996).", "A measured resistivity includes scattering by defects, and in a magnet by spins.", "A measured coefficient includes the enhancement of the electrons' mass by phonons and by spin fluctuations.", "Measured: Sommerfeld coefficient 1.12 mJ/(K²·mol of atoms) (face-centred orthorhombic, single crystal, low-temperature heat capacity).", "Measured: Sommerfeld coefficient 1.12 mJ/(K² mol of atoms) (from 1.6 to 22 K, from the heat capacity, on a single crystal).", "Measured: plasma energy 4.2 eV (optical).", "Measured: plasma energy 4.2 eV (Drude fit to optical constants)."], "ground_state": {"method": "r²SCAN", "program": "dft", "energy_above_hull_meV_per_atom": 23, "magnetic_order": "none"}, "notes_on_the_results": {"notes": ["With an eighth of the points on the mesh for the Fermi surface, λ comes out within 1%. The full mesh's density of states is within 3% of the converged one. The phonons' own mesh wasn't refined. The phonons were calculated directly at none of the wavevectors that would double the primitive cell, so an instability there could be missed.", "The remaining notes are on the crystal's structure and ground state.", "The crystal lies 23 meV per atom above another structure of this formula, one from the Materials Project in space group Cmcm."]}, "run_times": {"this_property": ["r²SCAN single point, 2 runs (6 atoms): 1 s (5×5×5 k-mesh) and 8 s (1,080 k-points) on 4 vCPUs.", "r²SCAN relaxation (6 atoms, 8×8×8 k-mesh, 2 steps): 7 s on 4 vCPUs (AMD EPYC).", "r²SCAN DFPT electron–phonon coupling with its ground state, Boltzmann resistivity and Eliashberg equations (6 atoms, 6×6×6 k-mesh, 3×3×3 q-mesh, 18×18×18 fine k- and q-mesh): 54 min on 16 vCPUs (AMD EPYC).", "Together these used 14 vCPU-hours."]}}